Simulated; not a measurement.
{"title": "Electromigration: the electrons' wind on Ru as it jumps into a vacancy of Ru2Al3", "method": "Plane-wave PAW DFT, at 570 eV with a Fermi–Dirac smearing of 0.1 eV and no spin–orbit coupling, in a cell of 125 sites at the cold lattice. r²SCAN relaxed this named jump's ends, from shaken starts, and its path, by a nudged elastic band of five images that also tried three routes to the side, and searched its start and top for lower electronic states. Other routes through the crystal weren't searched here. On a spline through that band, and with no further relaxation, 13 images (half of them by symmetry) gave self-consistent Hamiltonians on 4×4×4 k-points, which the program projected on s, p and d orbitals on 2×2×2. The highest energy is that of a parabola through the top three. The wind is from our own script, and not from that program. It sets each Hamiltonian into the infinite crystal, solves for the scattered waves at the Fermi level (broadened by 0.06 eV) to all orders, fills them as a current would with one relaxation time for all, and sums their work on the atom and its yielding neighbours. Between images it interpolates the Hamiltonians by a cubic, and takes more points of that wherever the force peaks. PBEsol, RPBE and LAK take the same path, scaled to each one's own volume of the crystal, and start from the same spin state. This is a jump in the bulk, whereas atoms in a thin line mostly move along its boundaries and faces. LAK's energies aren't given.", "our tests": "From cells of 64 sites to ones of 108 or 125, r²SCAN's K changed by 1 to 11% for the own atoms of Al, Cu and Mo, by 9 µΩ·cm (over half of a value near zero) for Rh's, and by 40% for Ni in NiAl. From about 100 sites to twice as many, it changed by 7% for that jump and by 4% for one of Al in CuAl2. Twice as many images changed it by 2% or less for Mn in Cu and Nb in Al3Nb, by 3 and 12 µΩ·cm (17% and nearly all, of values near zero) for Ir in IrAl and Rh in RhSi, and by 6 to 48% for Co in Cu, Rh, Ir, W and Co2Si, whose electronic state seems to switch on the way. A band of 11 images changed it by at most 5% in five crooked jumps, and twice the broadening raised Mo's by 11%. On unrelaxed jumps in PBEsol, a rough second route through the program's own linear response gave the force at the top within about 15% in Cu and Al and 35% in Mo. The single relaxation time is untested, and matters most where electrons and holes nearly cancel.", "lab check": "This method missed its lab check. Against 14 firmly measured effective charges times resistivities, nearly all in noble or simple metals, the main method had the wrong sign in 1 (sodium, whose cold cell distorted), and erred by a factor of 1.7 on average, with a wrong sign counted as tenfold. Against 14 less certain ones it had the wrong sign in 4, and the factor was 3.3. In transition metals its sign was wrong in 3 of 4. Most measurements include the direct force, and laboratories differ severalfold. We found none for Ru, Mo, Rh, Ir, W or a compound.", "host": {"formula": "Ru2Al3", "structure": "Os2Al3 type", "space group": "I4/mmm (139)", "a, b and c in r²SCAN, Å": [3.077, 3.077, 14.289]}, "jump": {"sites": "from the Ru site to another", "length, Å": 3.08, "in units of a, b and c": [0.0, -1.0, 0.0], "its path, in r²SCAN": "With its copies this jump leads only within layers."}, "result": {"about": "K is the current's work over the whole jump, divided by the jump's length, the charge e and the current density. It's negative where the atom is pushed along the electrons' flow, towards the anode, and K over the metal's resistivity is the wind's part of this jump's effective charge Z*. The field's direct force isn't in it. An element's measured Z* combines all the jumps that carry it through the crystal, and a solute's also has the flow of vacancies around it.", "the wind's coefficient K, in µΩ·cm, for a current along the jump": {"r²SCAN": -554, "PBEsol": -528, "RPBE": -549, "LAK": -583}, "K with the Fermi level 0.05 eV lower and higher, in r²SCAN": [-529, -577], "direction": "As calculated, with the current along the jump, the wind pushes it along the electrons' flow in each method, and their range is 10% of their mean. K's real sign may be the opposite, since this method often had the wrong sign against the few, uncertain measurements in transition metals.", "the size of its mean force at 10 MA/cm², in r²SCAN, eV/µm": 0.55, "the highest energy over the start, with no current, eV": {"r²SCAN": 3.09, "PBEsol": 3.06, "RPBE": 2.81}, "rates": {"about": "The common logarithm of (kT/h) exp(−E/kT), per second, for this jump once the vacancy is there, with the highest energy as E. The prefactor is assumed, so it may be a power of ten or two off. In our tests, larger cells changed such barriers by up to 7%, or by up to about 2.5 powers of ten at 105 °C.", "105 °C": {"r²SCAN": -28.3, "PBEsol": -27.9, "RPBE": -24.6}, "400 °C": {"r²SCAN": -10.0, "PBEsol": -9.8, "RPBE": -7.9}}}, "along the path, in r²SCAN": {"the atom's progress along the jump at each image, Å": [0.01, 0.14, 0.33, 0.6, 0.91, 1.23, 1.54, 1.85, 2.17, 2.48, 2.75, 2.93, 3.07], "energy at each image, eV": [0.0, 0.14, 0.56, 1.33, 2.3, 2.92, 3.09, 2.92, 2.3, 1.33, 0.56, 0.14, 0.0], "K in each stretch between images, µΩ·cm": [536, 84, -299, -731, -1090, -910, -910, -1094, -729, -300, 84, 536], "its nearest atoms in r²SCAN, Å": {"at the start": ["2 Al at 2.49", "2 Al at 2.52", "2 Al at 2.65", "2 Al at 2.66", "1 Al at 2.89"], "at the top": ["2 Al at 2.33", "2 Al at 2.43"]}, "the whole defect's resistivity, µΩ·cm per at.%": {"by our script, with Ziman's formula, along the jump": {"at the start": 31.4, "at the middle image": 61.2}, "at the start, as a mean over directions": {"by that formula": 35.1, "by the program's own solver, in r²SCAN": 27.4}}}, "series": ["The electrons' wind on the host atoms in conductors for wiring"], "structures, in r²SCAN": {"crystal": {"primitive vectors, Å": [[0.0, -3.0769, 0.0], [-3.0769, 0.0, 0.0], [1.5385, -1.5385, -7.1445]], "atoms, Å": ["Al 0 0 0", "Al 0 -3.0769 -2.7707", "Al -1.5385 -1.5385 -4.3738", "Ru 0 -3.0769 -5.6326", "Ru -1.5385 -1.5385 -1.5119"], "supercell, in primitive vectors": [[2, -2, 1], [-2, -3, -1], [3, 2, -1]]}, "the jump's two sites, Å": [[0.0, -3.0769, -5.6326], [0.0, -6.1538, -5.6326]], "the atom and its nearest at the start, from its first site": ["Ru 0 -0.011 -0.03", "Al 1.473 -1.605 1.193", "Al -1.472 -1.605 1.192", "Al -1.526 1.53 1.257", "Al 1.527 1.53 1.257", "Al -1.57 -1.507 -1.551", "Al 1.571 -1.507 -1.552", "Al -1.558 1.542 -1.525", "Al 1.558 1.542 -1.525", "Al 0 -0.039 2.859", "Ru 0 -0.004 -3.023", "Ru -3.058 -0.021 0", "Ru 3.057 -0.021 0", "Ru 0 3.076 -0.009", "Al -3.044 -0.034 2.843", "Al 3.044 -0.033 2.843", "Al 0 3.076 2.861", "Ru 0 -3.077 -3.017", "Ru 0 3.076 -3.022"], "the atom and its nearest at the top, from its first site": ["Ru 0 -1.539 0.031", "Al 1.806 -1.539 1.501", "Al -1.806 -1.538 1.5", "Al 1.743 -1.538 -1.667", "Al -1.743 -1.538 -1.667", "Al 0 -2.971 2.939", "Al 0 -0.106 2.94", "Ru 0 -3.033 -2.987", "Ru 0 -0.043 -2.988", "Ru 3.056 -0.035 -0.009", "Ru 3.056 -3.042 -0.01", "Ru -3.056 -3.042 -0.009", "Ru -3.056 -0.035 -0.009", "Al 1.46 1.443 1.193", "Al -1.46 1.443 1.193", "Al 1.461 -4.521 1.194", "Al -1.46 -4.52 1.193", "Al 1.541 -4.593 -1.531", "Al -1.541 -4.593 -1.531", "Al 1.541 1.516 -1.532", "Al -1.541 1.516 -1.531"]}, "run_times": ["r²SCAN relaxation of the perfect crystal (5 atoms): 13 s on 8 vCPUs (AMD EPYC).", "r²SCAN relaxations and nudged elastic band in the DFT code (124 atoms): 3,181 s on 16 vCPUs (AMD EPYC).", "r²SCAN single points along a jump, with their models in local orbitals, in the DFT code (124 atoms): 7,692 s on 32 vCPUs (Intel Xeon).", "PBEsol stresses of the perfect crystal, for its volume, in the DFT code (5 atoms): 23 s on 8 vCPUs (AMD EPYC).", "PBEsol single points along a jump, with their models in local orbitals, in the DFT code (124 atoms): 2,820 s on 32 vCPUs (Intel Xeon).", "RPBE stresses of the perfect crystal, for its volume, in the DFT code (5 atoms): 24 s on 8 vCPUs (AMD EPYC).", "RPBE single points along a jump, with their models in local orbitals, in the DFT code (124 atoms): 1,183 s on 32 vCPUs (AMD EPYC).", "LAK stresses of the perfect crystal, for its volume, in the DFT code (5 atoms): 39 s on 8 vCPUs (AMD EPYC).", "LAK single points along a jump, with their models in local orbitals, in the DFT code (125 atoms): 6,096 s on 32 vCPUs (Intel Xeon).", "r²SCAN residual resistivity in the DFT code (124 atoms): 308 s on 16 vCPUs (AMD EPYC)."]}